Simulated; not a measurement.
{"formula": "La3Ir2Ge7", "space_group": "Cmmm", "property": "electric field gradients and quadrupole couplings", "method": {"name": "r²SCAN", "program": "dft", "known_error": "These runs use's own PAW data, which differ from the ground state's."}, "notes": ["The gradients are for atoms at rest. Vzz is the tensor's principal value of largest size. A coupling is the size of eQVzz/h, for the isotope's tabulated quadrupole moment Q (Stone, IAEA, INDC(NDS)-0833, 2021). A site's number counts its element's sites in the structure's order.", "Spin–orbit coupling is left out, which can move the gradients at and beside Ir. In our tests it moved some heavy elements' by next to nothing, and Bi's in Bi₂Se₃ by over half."], "structure": {"cell": {"a": 4.391, "b": 26.215, "c": 4.415}, "sites": [["La", "2a", 0, 0, 0], ["La", "4j", 0, 0.3171, 0.5], ["Ir", "4i", 0, 0.1289, 0], ["Ge", "2c", 0.5, 0, 0.5], ["Ge", "4i", 0, 0.2221, 0], ["Ge", "4i", 0, 0.4141, 0], ["Ge", "4j", 0, 0.086, 0.5]], "relaxed_in": "r²SCAN", "starting_structure": "a guess, made by putting other elements into a known structure and scaling its cell"}, "values": {"sites": {"La1": {"Vzz_1e21_V_per_m2": -5.91, "asymmetry": 0.07, "isotope": "139La", "quadrupole_coupling_size_MHz": 29.4, "highest_NQR_line_MHz": 6.31}, "La2": {"Vzz_1e21_V_per_m2": 2.34, "asymmetry": 0.72, "isotope": "139La", "quadrupole_coupling_size_MHz": 11.7, "highest_NQR_line_MHz": 2.36}, "Ir": {"Vzz_1e21_V_per_m2": -5.89, "asymmetry": 0.15, "Vzz_axis": "along b (towards a neighbouring Ge)", "isotope": "191Ir", "quadrupole_coupling_size_MHz": 116, "highest_NQR_line_MHz": 58.4}, "Ge1": {"Vzz_1e21_V_per_m2": 7.72, "asymmetry": 0.28, "isotope": "73Ge", "quadrupole_coupling_size_MHz": 36.6, "highest_NQR_line_MHz": 6.06}, "Ge2": {"Vzz_1e21_V_per_m2": 11.6, "asymmetry": 0.06, "isotope": "73Ge", "quadrupole_coupling_size_MHz": 55.2, "highest_NQR_line_MHz": 9.2}, "Ge3": {"Vzz_1e21_V_per_m2": 18.8, "asymmetry": 0.08, "isotope": "73Ge", "quadrupole_coupling_size_MHz": 89.3, "highest_NQR_line_MHz": 14.9}, "Ge4": {"Vzz_1e21_V_per_m2": 17.9, "asymmetry": 0.02, "isotope": "73Ge", "quadrupole_coupling_size_MHz": 85.0, "highest_NQR_line_MHz": 14.2}}}, "ground_state": {"method": "r²SCAN", "program": "dft", "energy_above_hull_meV_per_atom": 70, "magnetic_order": "none"}, "notes_on_the_results": {"notes": ["By Löwdin's projections in the DFT code, Ir's d orbitals hold 8.05 electrons, and dxy + dx²−y² − (dxz + dyz)/2 − dz² is −0.10, with z along the axis of Vzz. These counts move charge from anions to cations, so they compare only between sites with like neighbours, and to about 0.03 electron. A positive imbalance makes Vzz more positive, but uneven p orbitals, which aren't counted, often outweigh it.", "The gradient at Ir is less sure than the known error says.", "At La1, La2, Ge1, Ge2, Ge3 and Ge4, a coarser mesh of k-points may change the gradient by up to a quarter, or by 0.04 × 10²¹ V/m² where it is small."]}, "run_times": {"this_property": ["r²SCAN single point with electric field gradients (12 atoms, 720 k-points): 53 s on 4 vCPUs (Intel Xeon).", "r²SCAN single point with electric field gradients on a coarser k-mesh as a check (12 atoms, 495 k-points): 62 s on 4 vCPUs (Intel Xeon).", "r²SCAN single point (12 atoms, 495 k-points): 27 s on 16 vCPUs (Intel Xeon).", "Together these used 15 vCPU-minutes."]}}